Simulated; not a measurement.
{"formula": "Pb3Bi(PO4)3", "space_group": "Cc", "property": "an insulator's quasiparticle gap, as photoemission measures it", "method": {"name": "G₀W₀, starting from the crystal as relaxed in r²SCAN", "program": "dft", "settings": {"start": "HSE06"}, "as_run": ["G₀W₀ from HSE06, by the DFT code, on the structure that r²SCAN relaxed in the DFT code, with the screening's full dependence on frequency and without spin–orbit coupling or phonons."], "by_quantity": ["band gap, least direct gap: G₀W₀ from HSE06"], "in_general": "One step of many-body perturbation theory corrects a starting functional's band edges for screened exchange and correlation. Excitons, phonons and spin–orbit coupling, which usually lower absorption edges, are left out. Started from r²SCAN it averaged 0.1 eV above 24 simple solids' measured gaps, and started from HSE06 0.3, scattering by 0.2. From r²SCAN, shallow filled d levels left gaps too narrow, by 1.4 eV in CuCl and 0.5 in ZnO, probably partly because our basis is incomplete. The DFT code calculates the quasiparticle levels. Our own scripts extrapolate them in plane waves and k-points, interpolate the corrections onto the crystal's denser bands, and for heavy atoms may estimate spin–orbit coupling from its effect in r²SCAN.", "caveats": ["The real crystal is cubic, with Pb and Bi mixed on one site. This is an ordered model of it."]}, "notes": ["G₀W₀ from HSE06, by the DFT code, on the structure that r²SCAN relaxed in the DFT code, with the screening's full dependence on frequency and without spin–orbit coupling or phonons."], "caution": "Some of these results are doubtful; see the notes after them.", "values": {"band_gap_by_G₀W₀_from_HSE06_in_eV": 6.38, "least_direct_gap_by_G₀W₀_from_HSE06_in_eV": 6.43, "excess_of_the_least_direct_gap_over_the_band_gap_by_G₀W₀_from_HSE06_in_eV": 0.06}, "structure": {"cell": {"a": 10.427, "b": 14.722, "c": 9.016, "beta": 125.27}, "sites": [["Pb", "4a", 0, 0.0046, 0], ["Pb", "4a", 0.0809, 0.4289, 0.8598], ["Pb", "4a", 0.108, 0.2524, 0.2051], ["Bi", "4a", 0.3319, 0.168, 0.8545], ["P", "4a", 0.2502, 0.3702, 0.6072], ["P", "4a", 0.3135, 0.0618, 0.4823], ["P", "4a", 0.4455, 0.31, 0.2252], ["O", "4a", 0.0451, 0.1255, 0.6933], ["O", "4a", 0.079, 0.3448, 0.4468], ["O", "4a", 0.1569, 0.0768, 0.2985], ["O", "4a", 0.2546, 0.4041, 0.7708], ["O", "4a", 0.2697, 0.3339, 0.0995], ["O", "4a", 0.2885, 0.073, 0.6358], ["O", "4a", 0.305, 0.4453, 0.5376], ["O", "4a", 0.3518, 0.2837, 0.6595], ["O", "4a", 0.3727, 0.0374, -0.0003], ["O", "4a", 0.44, 0.127, 0.5103], ["O", "4a", 0.4686, 0.2116, 0.1837], ["O", "4a", 0.501, 0.3197, 0.4239]], "relaxed_in": "r²SCAN", "starting_structure": "a calculated one from the Materials Project"}, "notes_on_the_results": {"notes": ["Band gap by G₀W₀: 6.38 eV, indirect, from the zone-boundary point k = (1, 0, −0.5) to a point near k = (0.08, 0.5, 0.17). The least direct gap is 6.43 eV, at a point near k = (0.92, 0, −0.53). Other k-points, in another valley or along a flat band, lie so near an edge in energy that whether the gap is direct is too close to tell. Taken at face value, the conduction band is 0.02 eV higher at a point near k = (0.12, 1, −0.41) than at a point near k = (0.08, 0.5, 0.17). Here k is in the reciprocal axes of the conventional cell.", "In HSE06, G₀W₀'s two edge states lie 5.08 eV apart. With bare exact exchange in place of HSE06's exchange and correlation they would lie 12.2 eV apart, so screening takes back 5.8 eV. The quasiparticles' weights Z are 0.81 at the top and 0.85 at the bottom.", "Convergence: 8 k-points, with the screening and the empty bands cut off at 100 eV, give an unconverged 5.97 eV. Extrapolating the mesh, from 4 and 8 points, changes that by −0.04 eV. Extrapolating the basis, by runs with harder PAW files and cutoffs of up to 260 eV on a coarser mesh, from r²SCAN, and by a remainder that is fitted to higher cutoffs in small cells, changes it by +0.44 eV. An edge lies between the mesh's points, where the correction is interpolated. The numerical error is about ±0.09 eV, mostly from the basis.", "Spin–orbit coupling narrows r²SCAN's gap by 0.89 eV."], "on_the_method": {"caveats": ["An edge lies between the mesh's points, where the correction is interpolated. The numerical error is about ±0.09 eV, mostly from the basis."], "uncertainty_of_the_calculation": {"band gap": "0.09 eV"}}}, "run_times": {"this_calculation": ["G₀W₀@HSE06 quasiparticle energies with their ground state (38 atoms, 4 k-points, 1,427 bands, 100 eV screening cutoff): 2.4 min on 16 vCPUs (Intel Xeon).", "G₀W₀@HSE06 quasiparticle energies with their ground state (38 atoms, 2×2×2 k-mesh, 1,427 bands, 100 eV screening cutoff): 2.0 min on 60 vCPUs (AMD EPYC).", "G₀W₀@r²SCAN quasiparticle energies with their ground state, 2 runs (38 atoms, 1 k-point): 17 s (1,427 bands, 100 eV screening cutoff) and 35 s (1,556 bands, 105 eV screening cutoff) on 4 vCPUs (AMD EPYC).", "G₀W₀@r²SCAN quasiparticle energies with their ground state (38 atoms, 1 k-point, 2,895 bands, 165 eV screening cutoff): 40 s on 16 vCPUs (AMD EPYC).", "G₀W₀@r²SCAN quasiparticle energies with their ground state (38 atoms, 1 k-point, 5,555 bands, 260 eV screening cutoff): 2.2 min on 60 vCPUs (AMD EPYC).", "r²SCAN single point with band energies, 2 runs (38 atoms, 3×3×3 k-mesh): 37 s (bands at 1 k-point) and 40 s (bands at 3 k-points) on 16 vCPUs (AMD EPYC).", "r²SCAN+SOC single point with band energies (38 atoms, 3×3×3 k-mesh, with a search for the band edges over many further k-points): 2.8 min on 16 vCPUs (AMD EPYC).", "Together these used 6.2 vCPU-hours."]}}